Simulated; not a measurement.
{"formula": "C12H16OSe2", "space_group": "P-1", "property": "electric field gradients and quadrupole couplings", "method": {"name": "r²SCAN+rVV10", "program": "dft", "known_error": "In our tests on 74 crystals, 83 quadrupole couplings of various elements lay typically 10% from the measured ones, and within 25% four times in five, though small ones can be far off."}, "notes": ["The gradients are for atoms at rest. Vzz is the tensor's principal value of largest size. A coupling is the size of eQVzz/h, for the isotope's tabulated quadrupole moment Q (Stone, IAEA, INDC(NDS)-0833, 2021). A site's number counts its element's sites in the structure's order.", "Our tests had no ²H. Where water or a CH₃, NH₃ or NH₄ group turns, a measured coupling is an average, and can be far smaller.", "The remaining notes are on the crystal's structure and ground state.", "In a crystal of molecules, the gap in r²SCAN+rVV10 was typically 35 to 45% narrower than by G₀W₀ in our tests."], "caution": "Some of these results are doubtful; see the notes after them.", "values": {"sites": {"C1": {"Vzz_1e21_V_per_m2": 2.56, "asymmetry": 0.25}, "C2": {"Vzz_1e21_V_per_m2": 2.89, "asymmetry": 0.5}, "C3": {"Vzz_1e21_V_per_m2": 2.72, "asymmetry": 0.47}, "C4": {"Vzz_1e21_V_per_m2": 2.69, "asymmetry": 0.35}, "C5": {"Vzz_1e21_V_per_m2": 3.55, "asymmetry": 0.23}, "C6": {"Vzz_1e21_V_per_m2": 2.6, "asymmetry": 0.46}, "C7": {"Vzz_1e21_V_per_m2": 2.91, "asymmetry": 0.1}, "C8": {"Vzz_1e21_V_per_m2": 2.83, "asymmetry": 0.16}, "C9": {"Vzz_1e21_V_per_m2": 2.53, "asymmetry": 0.23}, "C10": {"Vzz_1e21_V_per_m2": 3.59, "asymmetry": 0.17}, "C11": {"Vzz_1e21_V_per_m2": 2.9, "asymmetry": 0.17}, "C12": {"Vzz_1e21_V_per_m2": 2.89, "asymmetry": 0.16}, "H1": {"Vzz_1e21_V_per_m2": 2.81, "asymmetry": 0.02, "isotope": "2H", "quadrupole_coupling_size_MHz": 0.195, "highest_NQR_line_MHz": 0.147}, "H2": {"Vzz_1e21_V_per_m2": 2.77, "asymmetry": 0.03, "isotope": "2H", "quadrupole_coupling_size_MHz": 0.191, "highest_NQR_line_MHz": 0.145}, "H3": {"Vzz_1e21_V_per_m2": 2.71, "asymmetry": 0.02, "isotope": "2H", "quadrupole_coupling_size_MHz": 0.187, "highest_NQR_line_MHz": 0.141}, "H4": {"Vzz_1e21_V_per_m2": 2.72, "asymmetry": 0.02, "isotope": "2H", "quadrupole_coupling_size_MHz": 0.188, "highest_NQR_line_MHz": 0.142}, "H5": {"Vzz_1e21_V_per_m2": 2.78, "asymmetry": 0.03, "isotope": "2H", "quadrupole_coupling_size_MHz": 0.192, "highest_NQR_line_MHz": 0.145}, "H6": {"Vzz_1e21_V_per_m2": 2.74, "asymmetry": 0.03, "isotope": "2H", "quadrupole_coupling_size_MHz": 0.189, "highest_NQR_line_MHz": 0.143}, "H7": {"Vzz_1e21_V_per_m2": 2.57, "asymmetry": 0.07, "isotope": "2H", "quadrupole_coupling_size_MHz": 0.177, "highest_NQR_line_MHz": 0.136}, "H8": {"Vzz_1e21_V_per_m2": 2.77, "asymmetry": 0.07, "isotope": "2H", "quadrupole_coupling_size_MHz": 0.192, "highest_NQR_line_MHz": 0.147}, "H9": {"Vzz_1e21_V_per_m2": 2.6, "asymmetry": 0.07, "isotope": "2H", "quadrupole_coupling_size_MHz": 0.18, "highest_NQR_line_MHz": 0.138}, "H10": {"Vzz_1e21_V_per_m2": 2.7, "asymmetry": 0.02, "isotope": "2H", "quadrupole_coupling_size_MHz": 0.187, "highest_NQR_line_MHz": 0.141}, "H11": {"Vzz_1e21_V_per_m2": 2.8, "asymmetry": 0.07, "isotope": "2H", "quadrupole_coupling_size_MHz": 0.194, "highest_NQR_line_MHz": 0.149}, "H12": {"Vzz_1e21_V_per_m2": 2.62, "asymmetry": 0.07, "isotope": "2H", "quadrupole_coupling_size_MHz": 0.181, "highest_NQR_line_MHz": 0.139}, "H13": {"Vzz_1e21_V_per_m2": 2.59, "asymmetry": 0.07, "isotope": "2H", "quadrupole_coupling_size_MHz": 0.179, "highest_NQR_line_MHz": 0.137}, "H14": {"Vzz_1e21_V_per_m2": 2.9, "asymmetry": 0.06, "isotope": "2H", "quadrupole_coupling_size_MHz": 0.2, "highest_NQR_line_MHz": 0.153}, "H15": {"Vzz_1e21_V_per_m2": 2.74, "asymmetry": 0.03, "isotope": "2H", "quadrupole_coupling_size_MHz": 0.19, "highest_NQR_line_MHz": 0.143}, "H16": {"Vzz_1e21_V_per_m2": 2.85, "asymmetry": 0.07, "isotope": "2H", "quadrupole_coupling_size_MHz": 0.197, "highest_NQR_line_MHz": 0.151}, "O": {"Vzz_1e21_V_per_m2": -18.6, "asymmetry": 0.92, "Vzz_axis": "at 90° to its shortest bond (to C)", "isotope": "17O", "quadrupole_coupling_size_MHz": 11.5, "highest_NQR_line_MHz": 3.08}, "Se1": {"Vzz_1e21_V_per_m2": -60.3, "asymmetry": 0.51}, "Se2": {"Vzz_1e21_V_per_m2": -58.1, "asymmetry": 0.49}}}, "structure": {"cell": {"a": 7.84, "b": 7.897, "c": 9.859, "alpha": 107.34, "beta": 92.03, "gamma": 90.66}, "sites": [["C", "2i", 0.0134, 0.4446, 0.3139], ["C", "2i", 0.0144, 0.1443, 0.8935], ["C", "2i", 0.0888, 0.8982, 0.6121], ["C", "2i", 0.1564, 0.1823, 0.8101], ["C", "2i", 0.1867, 0.3684, 0.3251], ["C", "2i", 0.1899, 0.0664, 0.6749], ["C", "2i", 0.2577, 0.3358, 0.8651], ["C", "2i", 0.3212, 0.11, 0.5985], ["C", "2i", 0.3561, 0.9477, 0.1112], ["C", "2i", 0.366, 0.1362, 0.2077], ["C", "2i", 0.3882, 0.3777, 0.7878], ["C", "2i", 0.4193, 0.2649, 0.6532], ["H", "2i", 0.0001, 0.5646, 0.4024], ["H", "2i", -0.0014, 0.479, 0.2149], ["H", "2i", 0.0002, 0.0033, 0.8811], ["H", "2i", 0.0443, 0.0876, 0.3594], ["H", "2i", 0.0301, 0.2186, 1.0055], ["H", "2i", 0.0982, 0.852, 0.4969], ["H", "2i", 0.2079, 0.3396, 0.4268], ["H", "2i", 0.2324, 0.4254, 0.9694], ["H", "2i", 0.2839, 0.4687, 0.3216], ["H", "2i", 0.3085, 0.9402, 0.004], ["H", "2i", 0.3439, 0.0208, 0.4935], ["H", "2i", 0.4096, 0.1397, 0.3156], ["H", "2i", 0.4596, 0.2134, 0.1683], ["H", "2i", 0.4648, 0.4979, 0.833], ["H", "2i", 0.482, 0.889, 0.1048], ["H", "2i", 0.481, 0.7029, 0.4094], ["O", "2i", 0.203, 0.2124, 0.2102], ["Se", "2i", 0.1853, 0.7154, 0.6926], ["Se", "2i", 0.2076, 0.7897, 0.1785]], "relaxed_in": "r²SCAN+rVV10", "starting_structure": "a measured one from the Crystallography Open Database"}, "ground_state": {"method": "r²SCAN+rVV10", "program": "dft", "energy_above_hull_meV_per_atom": 160, "magnetic_order": "none"}, "notes_on_the_results": {"notes": ["By Löwdin's projections, O's p orbital along the axis of Vzz holds 1.89 electrons, and the two across it 1.43 each on average. These counts move charge from anions to cations, so they compare only between sites with like neighbours, and to about 0.03 electron. In our tests such counts followed large changes of a gradient, but not always those of about 10%.", "Where the asymmetry is near 1, Vzz's sign and axis say little."]}, "run_times": {"this_property": ["r²SCAN+rVV10 single point with electric field gradients (62 atoms, 72 k-points): 18 s on 16 vCPUs (AMD EPYC).", "r²SCAN+rVV10 single point (62 atoms, 72 k-points): 46 s on 16 vCPUs (AMD EPYC).", "Together these used 17 vCPU-minutes."]}}